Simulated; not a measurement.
{"formula": "Ba3Pd7B2", "space_group": "R-3m", "property": "Bader charges", "method": {"name": "r²SCAN, with Bader's analysis of the density", "program": "our DFT code", "known_error": "In our tests on over 100 crystals, our DFT code's and VASP's mean charges of an element differed by 0.01 e in the median, and by about 0.3 e at most, in perchlorates, where our DFT code's match a calculation with all the electrons."}, "notes": ["Sites are numbered by element in the order of the structure's list, and are given only where an element's atoms differ by 0.05 e or more.", "A Bader charge is not an oxidation state: in a salt it's usually smaller, and in an alloy it also counts how the atoms share the space.", "Our own script averages the atoms' charges, and gives any maximum of the density on a bond between two like atoms of a non-metal or metalloid to those atoms.", "Electrons between the atoms, as in an electride, count as an atom's unless the density has a maximum there."], "values": {"mean_charges_e": {"Ba": 1.18, "Pd": -0.52, "B": 0.05}, "charges_of_unlike_sites_e": {"Ba1": 1.24, "Ba2": 1.15, "Pd1": -0.73, "Pd2": -0.48}, "mean_basin_volumes_Å3": {"Ba": 23.3, "Pd": 19.9, "B": 7.8}}, "structure": {"cell": {"a": 5.705, "c": 23.929}, "sites": [["Ba", "3a", 0, 0, 0], ["Ba", "6c", 0, 0, 0.1433], ["Pd", "3b", 0, 0, 0.5], ["Pd", "18h", 0.1652, 0.8348, 0.3945], ["B", "6c", 0, 0, 0.331]], "relaxed_in": "r²SCAN", "starting_structure": "a calculated one, made by putting other elements into a structure from the Materials Project or the Crystallography Open Database and relaxing it with the learned potential PET-OMat"}, "ground_state": {"method": "r²SCAN", "program": "our DFT code", "energy_above_hull_meV_per_atom": 47, "magnetic_order": "none"}, "run_times": {"this_property": ["Our DFT code, r²SCAN single point with Bader charges (12 atoms, 500 k-points): 45 s on 4 vCPUs (AMD EPYC)."]}}